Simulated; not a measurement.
{"material": "amorphous Al₀.₈Ta₀.₂O₁.₇ on 4H-SiC", "family": "amorphous insulators on GaN and silicon carbide", "design": {"channel": "4H-SiC", "host": "Al", "guest": "Ta", "share": 0.2, "nitrogen": 0}, "what": "one periodic stack of amorphous Al₀.₈Ta₀.₂O₁.₇ and 4H-SiC(0001), with two interfaces", "formula": "Al32Ta8C120H24O80Si120", "method": "Quenched from the melt with the learned potential PET-MAD, and partly relaxed in r²SCAN with the channel's inner planes held. The barriers use this stack's line-up, HSE06 edges for the channel, and dielectric-dependent PBE0 edges for the vibrating glass. The channel is two mirrored halves, whose backs are capped with hydrogen and face each other across a gap.", "check_against_measurements": {"summary": "Barriers for holes were compared with 18 photoemission values from three groups, mostly of simple oxides on GaN. A change of insulator within one group's values was 0.63 eV off, against 1.03 eV for predicting no change, but among the metal oxides alone it was hardly better than predicting no change. Barriers for electrons failed the same check (1.6 eV off, no better than no change), and oxynitrides, the interface's own dipole and the other properties are unchecked.", "properties": {"barrier for holes": {"bar": "missed, with an error in a change of 0.63 eV, where 0.5 was allowed and predicting no change gives 1.03", "least_change_taken_as_resolved": "0.65 eV"}}, "failed": {"barrier for electrons": "an error in a change of 1.63 eV, against a bar of 0.50 and 1.60 for predicting no change"}}, "known_limit": "Against 12 measured cases on GaN and SiC, ten of this method's conduction edges were within about 0.8 eV, as often high as low. MgO's was about 3 eV too low, and that of an oxide of Al and Ti 1.5 eV too high. So a change in the barrier for electrons between insulators was no better than predicting none.", "caveats": ["By our own rule, a cell is partly crystallised if its cations' strongest Bragg peak is over half a perfect crystal's. Glassy ones have 0.15 to 0.4 of it, and some lie between.", "The hybrid's gaps of these glasses can miss those of real films by about 2 eV either way. Silica's is 9.9 eV against a measured 8.9 (Afanas'ev and Stesmans, 2000), and MgO's barriers on GaN are 2.3 eV for holes and 0.1 for electrons, against a measured 1.2 and 2.8 (Supardan and colleagues, 2019)."], "against_photoemission": "This very pair wasn't compared. In the check's Al₂O₃ on 4H-SiC, the insulator's conduction edge over the channel's valence edge is 0.82 eV below one group's measured value, and the barrier for holes is 0.71 eV above one group's measured value. This design may miss by another amount.", "quench_ps": 13.8, "partly_crystallised": false, "strongest_bragg_peak_of_the_cations": 0.387, "barriers_ev": {"electrons": 0.731, "holes": 3.229}, "r2scan_gap_at_one_k_point_ev": 2.616, "largest_force_left_ev_angstrom": 0.106, "structure_from_learned_potential": {"lattice_angstrom": [[9.228, 5.328, 0.0], [-9.228, 5.328, 0.0], [0.0, 0.0, 45.177]], "sites_fractional": [["Si", 0.9982, 0.502, 0.6076], ["Si", 0.1707, 0.8497, 0.6104], ["Si", 0.0086, 0.0069, 0.6064], ["Si", 0.1712, 0.3424, 0.606], ["Si", 0.3413, 0.6759, 0.6075], ["Si", 0.3399, 0.1769, 0.6048], ["Si", 0.5022, 0.5091, 0.605], ["Si", 0.6728, 0.8405, 0.6057], ["Si", 0.5052, 0.015, 0.6088], ["Si", 0.6688, 0.3428, 0.6046], ["Si", 0.8333, 0.6681, 0.608], ["Si", 0.8404, 0.1737, 0.6063], ["C", 0.1699, 0.6752, 0.5965], ["C", 0.3373, 0.0072, 0.5928], ["C", 0.1707, 0.1734, 0.5924], ["C", 0.3363, 0.5083, 0.5922], ["C", 0.5061, 0.8447, 0.5939], ["C", 0.5025, 0.3425, 0.591], ["C", 0.6702, 0.6739, 0.5922], ["C", 0.8397, 0.0064, 0.5932], ["C", 0.6734, 0.1751, 0.5932], ["C", 0.8363, 0.5063, 0.592], ["C", 0.0007, 0.8367, 0.5939], ["C", 0.0033, 0.3386, 0.5923], ["Si", 0.1672, 0.6688, 0.5525], ["Si", 0.3337, 0.0004, 0.5513], ["Si", 0.1671, 0.1674, 0.5507], ["Si", 0.3337, 0.5015, 0.5507], ["Si", 0.5007, 0.8355, 0.5515], ["Si", 0.5002, 0.3348, 0.5501], ["Si", 0.6675, 0.6679, 0.5507], ["Si", 0.8344, 0.0008, 0.5508], ["Si", 0.6678, 0.1679, 0.5511], ["Si", 0.834, 0.5012, 0.5508], ["Si", 0.0002, 0.8335, 0.5517], ["Si", 0.0001, 0.3341, 0.5508], ["C", 0.1667, 0.5, 0.537], ["C", 0.3333, 0.8333, 0.537], ["C", 0.1667, 1.0, 0.537], ["C", 0.3333, 0.3333, 0.537], ["C", 0.5, 0.6667, 0.537], ["C", 0.5, 0.1667, 0.537], ["C", 0.6667, 0.5, 0.537], ["C", 0.8333, 0.8333, 0.537], ["C", 0.6667, 1.0, 0.537], ["C", 0.8333, 0.3333, 0.537], ["C", 0.0, 0.6667, 0.537], ["C", 0.0, 0.1667, 0.537], ["Si", 0.1667, 0.5, 0.4951], ["Si", 0.3333, 0.8333, 0.4951], ["Si", 0.1667, 1.0, 0.4951], ["Si", 0.3333, 0.3333, 0.4951], ["Si", 0.5, 0.6667, 0.4951], ["Si", 0.5, 0.1667, 0.4951], ["Si", 0.6667, 0.5, 0.4951], ["Si", 0.8333, 0.8333, 0.4951], ["Si", 0.6667, 1.0, 0.4951], ["Si", 0.8333, 0.3333, 0.4951], ["Si", 0.0, 0.6667, 0.4951], ["Si", 0.0, 0.1667, 0.4951], ["C", 0.1667, 0.6667, 0.4812], ["C", 0.3333, 0.0, 0.4812], ["C", 0.1667, 0.1667, 0.4812], ["C", 0.3333, 0.5, 0.4812], ["C", 0.5, 0.8333, 0.4812], ["C", 0.5, 0.3333, 0.4812], ["C", 0.6667, 0.6667, 0.4812], ["C", 0.8333, 0.0, 0.4812], ["C", 0.6667, 0.1667, 0.4812], ["C", 0.8333, 0.5, 0.4812], ["C", 0.0, 0.8333, 0.4812], ["C", 0.0, 0.3333, 0.4812], ["Si", 0.1667, 0.6667, 0.4394], ["Si", 0.3333, 0.0, 0.4394], ["Si", 0.1667, 0.1667, 0.4394], ["Si", 0.3333, 0.5, 0.4394], ["Si", 0.5, 0.8333, 0.4394], ["Si", 0.5, 0.3333, 0.4394], ["Si", 0.6667, 0.6667, 0.4394], ["Si", 0.8333, 0.0, 0.4394], ["Si", 0.6667, 0.1667, 0.4394], ["Si", 0.8333, 0.5, 0.4394], ["Si", 0.0, 0.8333, 0.4394], ["Si", 0.0, 0.3333, 0.4394], ["C", 1.0, 0.5, 0.4256], ["C", 0.1667, 0.8333, 0.4256], ["C", 0.0, 0.0, 0.4256], ["C", 0.1667, 0.3333, 0.4256], ["C", 0.3333, 0.6667, 0.4256], ["C", 0.3333, 0.1667, 0.4256], ["C", 0.5, 0.5, 0.4256], ["C", 0.6667, 0.8333, 0.4256], ["C", 0.5, 1.0, 0.4256], ["C", 0.6667, 0.3333, 0.4256], ["C", 0.8333, 0.6667, 0.4256], ["C", 0.8333, 0.1667, 0.4256], ["Si", 1.0, 0.5, 0.3837], ["Si", 0.1667, 0.8333, 0.3837], ["Si", 0.0, 0.0, 0.3837], ["Si", 0.1667, 0.3333, 0.3837], ["Si", 0.3333, 0.6667, 0.3837], ["Si", 0.3333, 0.1667, 0.3837], ["Si", 0.5, 0.5, 0.3837], ["Si", 0.6667, 0.8333, 0.3837], ["Si", 0.5, 1.0, 0.3837], ["Si", 0.6667, 0.3333, 0.3837], ["Si", 0.8333, 0.6667, 0.3837], ["Si", 0.8333, 0.1667, 0.3837], ["C", 0.1667, 0.6667, 0.3697], ["C", 0.3333, 0.0, 0.3697], ["C", 0.1667, 0.1667, 0.3697], ["C", 0.3333, 0.5, 0.3697], ["C", 0.5, 0.8333, 0.3697], ["C", 0.5, 0.3333, 0.3697], ["C", 0.6667, 0.6667, 0.3697], ["C", 0.8333, 0.0, 0.3697], ["C", 0.6667, 0.1667, 0.3697], ["C", 0.8333, 0.5, 0.3697], ["C", 0.0, 0.8333, 0.3697], ["C", 0.0, 0.3333, 0.3697], ["H", 0.1667, 0.6667, 0.346], ["H", 0.3333, 0.0, 0.346], ["H", 0.1667, 0.1667, 0.346], ["H", 0.3333, 0.5, 0.346], ["H", 0.5, 0.8333, 0.346], ["H", 0.5, 0.3333, 0.346], ["H", 0.6667, 0.6667, 0.346], ["H", 0.8333, 0.0, 0.346], ["H", 0.6667, 0.1667, 0.346], ["H", 0.8333, 0.5, 0.346], ["H", 0.0, 0.8333, 0.346], ["H", 0.0, 0.3333, 0.346], ["Si", 0.9913, 0.4905, 0.0007], ["Si", 0.1622, 0.8304, 0.9992], ["Si", 0.9976, 0.0023, 0.9964], ["Si", 0.1666, 0.3397, 0.9974], ["Si", 0.3325, 0.6627, 0.0018], ["Si", 0.3334, 0.1643, 0.0004], ["Si", 0.4994, 0.4955, 0.9996], ["Si", 0.6676, 0.8326, 0.0001], ["Si", 0.4948, 0.9949, 0.0018], ["Si", 0.6644, 0.3275, 0.0003], ["Si", 0.8356, 0.6614, 0.9985], ["Si", 0.8277, 0.1623, 0.0024], ["C", 0.1625, 0.6626, 0.0131], ["C", 0.3288, 0.9962, 0.0143], ["C", 0.1662, 0.1687, 0.0112], ["C", 0.3337, 0.4981, 0.0142], ["C", 0.4987, 0.8308, 0.0148], ["C", 0.4988, 0.3295, 0.0144], ["C", 0.6678, 0.6643, 0.0125], ["C", 0.8335, 0.9979, 0.014], ["C", 0.6606, 0.1618, 0.0152], ["C", 0.8286, 0.4948, 0.0147], ["C", 0.9981, 0.8343, 0.0123], ["C", 0.9982, 0.3289, 0.0144], ["Si", 0.1656, 0.6661, 0.0554], ["Si", 0.3323, 0.9994, 0.056], ["Si", 0.1662, 0.1672, 0.0545], ["Si", 0.3333, 0.4992, 0.0557], ["Si", 0.5, 0.833, 0.0562], ["Si", 0.4999, 0.3328, 0.0558], ["Si", 0.6672, 0.6662, 0.055], ["Si", 0.834, 0.9993, 0.0556], ["Si", 0.6654, 0.1661, 0.0564], ["Si", 0.8322, 0.4992, 0.0559], ["Si", 0.9994, 0.8339, 0.0548], ["Si", 0.0003, 0.3327, 0.0558], ["C", 0.1667, 0.5, 0.0695], ["C", 0.3333, 0.8333, 0.0695], ["C", 0.1667, 1.0, 0.0695], ["C", 0.3333, 0.3333, 0.0695], ["C", 0.5, 0.6667, 0.0695], ["C", 0.5, 0.1667, 0.0695], ["C", 0.6667, 0.5, 0.0695], ["C", 0.8333, 0.8333, 0.0695], ["C", 0.6667, 1.0, 0.0695], ["C", 0.8333, 0.3333, 0.0695], ["C", 0.0, 0.6667, 0.0695], ["C", 0.0, 0.1667, 0.0695], ["Si", 0.1667, 0.5, 0.1115], ["Si", 0.3333, 0.8333, 0.1115], ["Si", 0.1667, 1.0, 0.1115], ["Si", 0.3333, 0.3333, 0.1115], ["Si", 0.5, 0.6667, 0.1115], ["Si", 0.5, 0.1667, 0.1115], ["Si", 0.6667, 0.5, 0.1115], ["Si", 0.8333, 0.8333, 0.1115], ["Si", 0.6667, 1.0, 0.1115], ["Si", 0.8333, 0.3333, 0.1115], ["Si", 0.0, 0.6667, 0.1115], ["Si", 0.0, 0.1667, 0.1115], ["C", 0.1667, 0.6667, 0.1254], ["C", 0.3333, 0.0, 0.1254], ["C", 0.1667, 0.1667, 0.1254], ["C", 0.3333, 0.5, 0.1254], ["C", 0.5, 0.8333, 0.1254], ["C", 0.5, 0.3333, 0.1254], ["C", 0.6667, 0.6667, 0.1254], ["C", 0.8333, 0.0, 0.1254], ["C", 0.6667, 0.1667, 0.1254], ["C", 0.8333, 0.5, 0.1254], ["C", 0.0, 0.8333, 0.1254], ["C", 0.0, 0.3333, 0.1254], ["Si", 0.1667, 0.6667, 0.1672], ["Si", 0.3333, 0.0, 0.1672], ["Si", 0.1667, 0.1667, 0.1672], ["Si", 0.3333, 0.5, 0.1672], ["Si", 0.5, 0.8333, 0.1672], ["Si", 0.5, 0.3333, 0.1672], ["Si", 0.6667, 0.6667, 0.1672], ["Si", 0.8333, 0.0, 0.1672], ["Si", 0.6667, 0.1667, 0.1672], ["Si", 0.8333, 0.5, 0.1672], ["Si", 0.0, 0.8333, 0.1672], ["Si", 0.0, 0.3333, 0.1672], ["C", 1.0, 0.5, 0.181], ["C", 0.1667, 0.8333, 0.181], ["C", 0.0, 0.0, 0.181], ["C", 0.1667, 0.3333, 0.181], ["C", 0.3333, 0.6667, 0.181], ["C", 0.3333, 0.1667, 0.181], ["C", 0.5, 0.5, 0.181], ["C", 0.6667, 0.8333, 0.181], ["C", 0.5, 1.0, 0.181], ["C", 0.6667, 0.3333, 0.181], ["C", 0.8333, 0.6667, 0.181], ["C", 0.8333, 0.1667, 0.181], ["Si", 1.0, 0.5, 0.2229], ["Si", 0.1667, 0.8333, 0.2229], ["Si", 0.0, 0.0, 0.2229], ["Si", 0.1667, 0.3333, 0.2229], ["Si", 0.3333, 0.6667, 0.2229], ["Si", 0.3333, 0.1667, 0.2229], ["Si", 0.5, 0.5, 0.2229], ["Si", 0.6667, 0.8333, 0.2229], ["Si", 0.5, 1.0, 0.2229], ["Si", 0.6667, 0.3333, 0.2229], ["Si", 0.8333, 0.6667, 0.2229], ["Si", 0.8333, 0.1667, 0.2229], ["C", 0.1667, 0.6667, 0.2369], ["C", 0.3333, 0.0, 0.2369], ["C", 0.1667, 0.1667, 0.2369], ["C", 0.3333, 0.5, 0.2369], ["C", 0.5, 0.8333, 0.2369], ["C", 0.5, 0.3333, 0.2369], ["C", 0.6667, 0.6667, 0.2369], ["C", 0.8333, 0.0, 0.2369], ["C", 0.6667, 0.1667, 0.2369], ["C", 0.8333, 0.5, 0.2369], ["C", 0.0, 0.8333, 0.2369], ["C", 0.0, 0.3333, 0.2369], ["H", 0.1667, 0.6667, 0.2606], ["H", 0.3333, 0.0, 0.2606], ["H", 0.1667, 0.1667, 0.2606], ["H", 0.3333, 0.5, 0.2606], ["H", 0.5, 0.8333, 0.2606], ["H", 0.5, 0.3333, 0.2606], ["H", 0.6667, 0.6667, 0.2606], ["H", 0.8333, 0.0, 0.2606], ["H", 0.6667, 0.1667, 0.2606], ["H", 0.8333, 0.5, 0.2606], ["H", 0.0, 0.8333, 0.2606], ["H", 0.0, 0.3333, 0.2606], ["O", 0.0421, 0.3766, 0.6934], ["Al", 0.5345, 0.4484, 0.7197], ["O", 0.322, 0.5058, 0.9074], ["O", 0.1343, 0.6101, 0.9224], ["O", 0.4896, 0.0973, 0.8624], ["O", 0.0098, 0.1114, 0.837], ["O", 0.3192, 0.6534, 0.8035], ["O", 0.8546, 0.1643, 0.6442], ["O", 0.3959, 0.0738, 0.8083], ["O", 0.8307, 0.4155, 0.9146], ["O", 0.2877, 0.9415, 0.7464], ["O", 0.3348, 0.2784, 0.863], ["O", 0.7031, 0.4679, 0.7351], ["Al", 0.4631, 0.6729, 0.8874], ["O", 0.0161, 0.4638, 0.8272], ["Al", 0.0599, 0.047, 0.8687], ["O", 0.0972, 0.0014, 0.7939], ["O", 0.5141, 0.0487, 0.6439], ["Al", 0.5072, 0.1926, 0.6636], ["O", 0.345, 0.0705, 0.6889], ["O", 0.4526, 0.8095, 0.8625], ["Ta", 0.9578, 0.5978, 0.932], ["O", 0.632, 0.0862, 0.9109], ["O", 0.6455, 0.3485, 0.6403], ["Al", 0.0565, 0.4369, 0.7321], ["Al", 0.0811, 0.1604, 0.7956], ["Al", 0.6523, 0.5034, 0.6613], ["O", 0.6095, 0.7248, 0.8011], ["O", 0.8095, 0.6435, 0.6434], ["O", 0.4456, 0.8023, 0.9141], ["O", 0.5567, 0.4242, 0.8212], ["Al", 0.5984, 0.7335, 0.762], ["Al", 0.3811, 0.3945, 0.8313], ["O", 0.5634, 0.1218, 0.7296], ["Al", 0.2025, 0.2402, 0.7311], ["O", 0.7699, 0.1897, 0.8481], ["O", 0.6296, 0.6156, 0.691], ["Ta", 0.1562, 0.7444, 0.7498], ["O", 0.1569, 0.9645, 0.8539], ["Al", 0.352, 0.5919, 0.7312], ["O", 0.354, 0.1576, 0.9633], ["Al", 0.3873, 0.1041, 0.7261], ["O", 0.798, 0.155, 0.9674], ["Al", 0.4649, 0.7394, 0.8268], ["O", 0.5631, 0.9341, 0.8137], ["O", 0.5522, 0.8531, 0.6948], ["Ta", 0.967, 0.277, 0.8393], ["Al", 0.9882, 0.0737, 0.9245], ["O", 0.4744, 0.7839, 0.7478], ["Al", 0.8557, 0.0054, 0.6603], ["O", 0.1444, 0.762, 0.7962], ["Al", 0.5081, 0.3322, 0.947], ["O", 0.4908, 0.3061, 0.9104], ["O", 0.9944, 0.0167, 0.9605], ["Al", 0.8757, 0.9828, 0.7346], ["O", 0.9895, 0.7249, 0.7346], ["O", 0.5499, 0.3523, 0.6884], ["O", 0.742, 0.0263, 0.7492], ["O", 0.9466, 0.2165, 0.7947], ["Al", 0.2271, 0.5279, 0.9383], ["O", 0.9713, 0.4713, 0.9655], ["O", 0.1537, 0.1565, 0.9027], ["O", 0.171, 0.8923, 0.645], ["Al", 0.202, 0.057, 0.6641], ["Al", 0.9007, 0.3284, 0.6668], ["O", 0.3794, 0.2625, 0.7365], ["Al", 0.1968, 0.3725, 0.6785], ["O", 0.2112, 0.6441, 0.7225], ["O", 0.657, 0.8418, 0.9645], ["O", 0.3555, 0.5353, 0.6927], ["O", 0.9206, 0.7038, 0.9048], ["O", 0.8153, 0.6317, 0.7887], ["Al", 0.4723, 0.9502, 0.8901], ["O", 0.2427, 0.314, 0.8056], ["O", 0.1717, 0.8426, 0.9628], ["Ta", 0.6927, 0.6186, 0.8188], ["O", 0.6871, 0.2178, 0.791], ["Al", 0.815, 0.6459, 0.75], ["O", 0.3479, 0.1888, 0.6413], ["O", 0.7767, 0.7942, 0.7474], ["O", 0.6281, 0.6996, 0.8985], ["O", 0.1857, 0.2092, 0.6919], ["Ta", 0.5878, 0.1069, 0.824], ["Al", 0.8015, 0.7554, 0.8896], ["Ta", 0.7849, 0.2316, 0.9305], ["O", 0.9311, 0.2011, 0.9178], ["O", 0.174, 0.353, 0.6414], ["Al", 0.4013, 0.1721, 0.885], ["O", 0.6513, 0.312, 0.9637], ["Al", 0.5747, 0.955, 0.728], ["O", 0.0171, 0.0215, 0.6439], ["Ta", 0.5226, 0.6979, 0.6707], ["O", 0.1006, 0.3416, 0.8698], ["O", 0.1722, 0.3735, 0.9621], ["Ta", 0.2035, 0.9465, 0.815], ["Al", 0.8105, 0.1949, 0.7698], ["O", 0.9131, 0.9477, 0.8934], ["O", 0.0699, 0.5407, 0.7665], ["O", 0.4977, 0.5605, 0.7447], ["Al", 0.2436, 0.3379, 0.8889], ["O", 0.5138, 0.5262, 0.6416], ["O", 0.8573, 0.649, 0.9633], ["Al", 0.3236, 0.9886, 0.9461], ["O", 0.3476, 0.6678, 0.965], ["O", 0.3441, 0.0034, 0.9078], ["Al", 0.7129, 0.3094, 0.721], ["O", 0.8689, 0.9945, 0.6972], ["O", 0.8038, 0.7143, 0.8508], ["Al", 0.139, 0.5847, 0.8027], ["O", 0.381, 0.6867, 0.6432], ["O", 0.7421, 0.275, 0.6855], ["O", 0.4488, 0.5768, 0.8473], ["O", 0.4949, 0.4711, 0.9641], ["O", 0.6918, 0.8505, 0.6436], ["O", 0.0448, 0.1155, 0.751], ["O", 0.8661, 0.3214, 0.7405], ["Al", 0.5032, 0.8283, 0.9495], ["O", 0.2046, 0.4063, 0.7396], ["O", 0.9712, 0.4726, 0.6426], ["O", 0.4714, 0.9713, 0.9646]]}, "structure_after_r2scan": {"lattice_angstrom": [[9.228, 5.328, 0.0], [-9.228, 5.328, 0.0], [0.0, 0.0, 45.177]], "sites_fractional": [["Si", 0.9965, 0.4986, 0.6077], ["Si", 0.1682, 0.8456, 0.6099], ["Si", 0.0059, 0.0036, 0.6062], ["Si", 0.1697, 0.339, 0.6059], ["Si", 0.3393, 0.6723, 0.6074], ["Si", 0.337, 0.1731, 0.6045], ["Si", 0.5007, 0.5059, 0.6045], ["Si", 0.6703, 0.8369, 0.6056], ["Si", 0.5031, 0.0115, 0.6084], ["Si", 0.6674, 0.3393, 0.6044], ["Si", 0.8313, 0.6647, 0.6078], ["Si", 0.8381, 0.1704, 0.6062], ["C", 0.1682, 0.6721, 0.5967], ["C", 0.3354, 0.0042, 0.5925], ["C", 0.1686, 0.1706, 0.5923], ["C", 0.3345, 0.5052, 0.592], ["C", 0.5041, 0.8417, 0.594], ["C", 0.5008, 0.3391, 0.591], ["C", 0.6687, 0.6713, 0.592], ["C", 0.8373, 0.0034, 0.5932], ["C", 0.6718, 0.1721, 0.593], ["C", 0.8353, 0.5034, 0.592], ["C", 0.9987, 0.8339, 0.5937], ["C", 0.0021, 0.3359, 0.5924], ["Si", 0.1668, 0.668, 0.5524], ["Si", 0.3334, 0.9999, 0.5512], ["Si", 0.1668, 0.1669, 0.5507], ["Si", 0.3333, 0.5009, 0.5506], ["Si", 0.5004, 0.835, 0.5515], ["Si", 0.4999, 0.3343, 0.55], ["Si", 0.6673, 0.6675, 0.5506], ["Si", 0.8341, 0.0003, 0.5508], ["Si", 0.6678, 0.1675, 0.551], ["Si", 0.8339, 0.5007, 0.5508], ["Si", 0.9996, 0.8328, 0.5516], ["Si", 0.9999, 0.3336, 0.5509], ["C", 0.1667, 0.5, 0.537], ["C", 0.3333, 0.8333, 0.537], ["C", 0.1667, 1.0, 0.537], ["C", 0.3333, 0.3333, 0.537], ["C", 0.5, 0.6667, 0.537], ["C", 0.5, 0.1667, 0.537], ["C", 0.6667, 0.5, 0.537], ["C", 0.8333, 0.8333, 0.537], ["C", 0.6667, 1.0, 0.537], ["C", 0.8333, 0.3333, 0.537], ["C", 0.0, 0.6667, 0.537], ["C", 0.0, 0.1667, 0.537], ["Si", 0.1667, 0.5, 0.4951], ["Si", 0.3333, 0.8333, 0.4951], ["Si", 0.1667, 1.0, 0.4951], ["Si", 0.3333, 0.3333, 0.4951], ["Si", 0.5, 0.6667, 0.4951], ["Si", 0.5, 0.1667, 0.4951], ["Si", 0.6667, 0.5, 0.4951], ["Si", 0.8333, 0.8333, 0.4951], ["Si", 0.6667, 1.0, 0.4951], ["Si", 0.8333, 0.3333, 0.4951], ["Si", 0.0, 0.6667, 0.4951], ["Si", 0.0, 0.1667, 0.4951], ["C", 0.1667, 0.6667, 0.4812], ["C", 0.3333, 0.0, 0.4812], ["C", 0.1667, 0.1667, 0.4812], ["C", 0.3333, 0.5, 0.4812], ["C", 0.5, 0.8333, 0.4812], ["C", 0.5, 0.3333, 0.4812], ["C", 0.6667, 0.6667, 0.4812], ["C", 0.8333, 0.0, 0.4812], ["C", 0.6667, 0.1667, 0.4812], ["C", 0.8333, 0.5, 0.4812], ["C", 0.0, 0.8333, 0.4812], ["C", 0.0, 0.3333, 0.4812], ["Si", 0.1667, 0.6667, 0.4394], ["Si", 0.3333, 0.0, 0.4394], ["Si", 0.1667, 0.1667, 0.4394], ["Si", 0.3333, 0.5, 0.4394], ["Si", 0.5, 0.8333, 0.4394], ["Si", 0.5, 0.3333, 0.4394], ["Si", 0.6667, 0.6667, 0.4394], ["Si", 0.8333, 0.0, 0.4394], ["Si", 0.6667, 0.1667, 0.4394], ["Si", 0.8333, 0.5, 0.4394], ["Si", 0.0, 0.8333, 0.4394], ["Si", 0.0, 0.3333, 0.4394], ["C", 1.0, 0.5, 0.4256], ["C", 0.1667, 0.8333, 0.4256], ["C", 0.0, 0.0, 0.4256], ["C", 0.1667, 0.3333, 0.4256], ["C", 0.3333, 0.6667, 0.4256], ["C", 0.3333, 0.1667, 0.4256], ["C", 0.5, 0.5, 0.4256], ["C", 0.6667, 0.8333, 0.4256], ["C", 0.5, 1.0, 0.4256], ["C", 0.6667, 0.3333, 0.4256], ["C", 0.8333, 0.6667, 0.4256], ["C", 0.8333, 0.1667, 0.4256], ["Si", 1.0, 0.5, 0.3837], ["Si", 0.1667, 0.8333, 0.3837], ["Si", 0.0, 0.0, 0.3837], ["Si", 0.1667, 0.3333, 0.3837], ["Si", 0.3333, 0.6667, 0.3837], ["Si", 0.3333, 0.1667, 0.3837], ["Si", 0.5, 0.5, 0.3837], ["Si", 0.6667, 0.8333, 0.3837], ["Si", 0.5, 1.0, 0.3837], ["Si", 0.6667, 0.3333, 0.3837], ["Si", 0.8333, 0.6667, 0.3837], ["Si", 0.8333, 0.1667, 0.3837], ["C", 0.1667, 0.6667, 0.3697], ["C", 0.3333, 0.0, 0.3697], ["C", 0.1667, 0.1667, 0.3697], ["C", 0.3333, 0.5, 0.3697], ["C", 0.5, 0.8333, 0.3697], ["C", 0.5, 0.3333, 0.3697], ["C", 0.6667, 0.6667, 0.3697], ["C", 0.8333, 0.0, 0.3697], ["C", 0.6667, 0.1667, 0.3697], ["C", 0.8333, 0.5, 0.3697], ["C", 0.0, 0.8333, 0.3697], ["C", 0.0, 0.3333, 0.3697], ["H", 0.1667, 0.6667, 0.346], ["H", 0.3333, 0.0, 0.346], ["H", 0.1667, 0.1667, 0.346], ["H", 0.3333, 0.5, 0.346], ["H", 0.5, 0.8333, 0.346], ["H", 0.5, 0.3333, 0.346], ["H", 0.6667, 0.6667, 0.346], ["H", 0.8333, 0.0, 0.346], ["H", 0.6667, 0.1667, 0.346], ["H", 0.8333, 0.5, 0.346], ["H", 0.0, 0.8333, 0.346], ["H", 0.0, 0.3333, 0.346], ["Si", 0.9924, 0.4894, 0.0012], ["Si", 0.1621, 0.8284, 0.9995], ["Si", 0.9969, 0.9991, 0.9967], ["Si", 0.1656, 0.3357, 0.9978], ["Si", 0.3308, 0.6594, 0.0022], ["Si", 0.3328, 0.1625, 0.0006], ["Si", 0.4989, 0.4934, 0.9993], ["Si", 0.6678, 0.8303, 0.0001], ["Si", 0.4948, 0.994, 0.0023], ["Si", 0.6646, 0.3262, 0.0004], ["Si", 0.8362, 0.6594, 0.9981], ["Si", 0.8278, 0.1606, 0.0024], ["C", 0.1628, 0.6614, 0.0134], ["C", 0.3288, 0.9949, 0.0144], ["C", 0.1655, 0.1658, 0.0112], ["C", 0.3331, 0.4954, 0.0141], ["C", 0.4982, 0.8287, 0.0146], ["C", 0.4986, 0.328, 0.0143], ["C", 0.6679, 0.6621, 0.0122], ["C", 0.8332, 0.9961, 0.0139], ["C", 0.6612, 0.1606, 0.0151], ["C", 0.8291, 0.4934, 0.0146], ["C", 0.9977, 0.832, 0.0123], ["C", 0.9979, 0.327, 0.0144], ["Si", 0.1656, 0.6658, 0.0556], ["Si", 0.3322, 0.9992, 0.0561], ["Si", 0.1661, 0.1667, 0.0546], ["Si", 0.3332, 0.4986, 0.0557], ["Si", 0.4999, 0.8326, 0.0562], ["Si", 0.4999, 0.3326, 0.0558], ["Si", 0.6673, 0.6657, 0.0549], ["Si", 0.8339, 0.999, 0.0556], ["Si", 0.6654, 0.1659, 0.0564], ["Si", 0.832, 0.4988, 0.0558], ["Si", 0.9992, 0.8334, 0.0548], ["Si", 0.0001, 0.3322, 0.0558], ["C", 0.1667, 0.5, 0.0695], ["C", 0.3333, 0.8333, 0.0695], ["C", 0.1667, 1.0, 0.0695], ["C", 0.3333, 0.3333, 0.0695], ["C", 0.5, 0.6667, 0.0695], ["C", 0.5, 0.1667, 0.0695], ["C", 0.6667, 0.5, 0.0695], ["C", 0.8333, 0.8333, 0.0695], ["C", 0.6667, 1.0, 0.0695], ["C", 0.8333, 0.3333, 0.0695], ["C", 0.0, 0.6667, 0.0695], ["C", 0.0, 0.1667, 0.0695], ["Si", 0.1667, 0.5, 0.1115], ["Si", 0.3333, 0.8333, 0.1115], ["Si", 0.1667, 1.0, 0.1115], ["Si", 0.3333, 0.3333, 0.1115], ["Si", 0.5, 0.6667, 0.1115], ["Si", 0.5, 0.1667, 0.1115], ["Si", 0.6667, 0.5, 0.1115], ["Si", 0.8333, 0.8333, 0.1115], ["Si", 0.6667, 1.0, 0.1115], ["Si", 0.8333, 0.3333, 0.1115], ["Si", 0.0, 0.6667, 0.1115], ["Si", 0.0, 0.1667, 0.1115], ["C", 0.1667, 0.6667, 0.1254], ["C", 0.3333, 0.0, 0.1254], ["C", 0.1667, 0.1667, 0.1254], ["C", 0.3333, 0.5, 0.1254], ["C", 0.5, 0.8333, 0.1254], ["C", 0.5, 0.3333, 0.1254], ["C", 0.6667, 0.6667, 0.1254], ["C", 0.8333, 0.0, 0.1254], ["C", 0.6667, 0.1667, 0.1254], ["C", 0.8333, 0.5, 0.1254], ["C", 0.0, 0.8333, 0.1254], ["C", 0.0, 0.3333, 0.1254], ["Si", 0.1667, 0.6667, 0.1672], ["Si", 0.3333, 0.0, 0.1672], ["Si", 0.1667, 0.1667, 0.1672], ["Si", 0.3333, 0.5, 0.1672], ["Si", 0.5, 0.8333, 0.1672], ["Si", 0.5, 0.3333, 0.1672], ["Si", 0.6667, 0.6667, 0.1672], ["Si", 0.8333, 0.0, 0.1672], ["Si", 0.6667, 0.1667, 0.1672], ["Si", 0.8333, 0.5, 0.1672], ["Si", 0.0, 0.8333, 0.1672], ["Si", 0.0, 0.3333, 0.1672], ["C", 1.0, 0.5, 0.181], ["C", 0.1667, 0.8333, 0.181], ["C", 0.0, 0.0, 0.181], ["C", 0.1667, 0.3333, 0.181], ["C", 0.3333, 0.6667, 0.181], ["C", 0.3333, 0.1667, 0.181], ["C", 0.5, 0.5, 0.181], ["C", 0.6667, 0.8333, 0.181], ["C", 0.5, 1.0, 0.181], ["C", 0.6667, 0.3333, 0.181], ["C", 0.8333, 0.6667, 0.181], ["C", 0.8333, 0.1667, 0.181], ["Si", 1.0, 0.5, 0.2229], ["Si", 0.1667, 0.8333, 0.2229], ["Si", 0.0, 0.0, 0.2229], ["Si", 0.1667, 0.3333, 0.2229], ["Si", 0.3333, 0.6667, 0.2229], ["Si", 0.3333, 0.1667, 0.2229], ["Si", 0.5, 0.5, 0.2229], ["Si", 0.6667, 0.8333, 0.2229], ["Si", 0.5, 1.0, 0.2229], ["Si", 0.6667, 0.3333, 0.2229], ["Si", 0.8333, 0.6667, 0.2229], ["Si", 0.8333, 0.1667, 0.2229], ["C", 0.1667, 0.6667, 0.2369], ["C", 0.3333, 0.0, 0.2369], ["C", 0.1667, 0.1667, 0.2369], ["C", 0.3333, 0.5, 0.2369], ["C", 0.5, 0.8333, 0.2369], ["C", 0.5, 0.3333, 0.2369], ["C", 0.6667, 0.6667, 0.2369], ["C", 0.8333, 0.0, 0.2369], ["C", 0.6667, 0.1667, 0.2369], ["C", 0.8333, 0.5, 0.2369], ["C", 0.0, 0.8333, 0.2369], ["C", 0.0, 0.3333, 0.2369], ["H", 0.1667, 0.6667, 0.2606], ["H", 0.3333, 0.0, 0.2606], ["H", 0.1667, 0.1667, 0.2606], ["H", 0.3333, 0.5, 0.2606], ["H", 0.5, 0.8333, 0.2606], ["H", 0.5, 0.3333, 0.2606], ["H", 0.6667, 0.6667, 0.2606], ["H", 0.8333, 0.0, 0.2606], ["H", 0.6667, 0.1667, 0.2606], ["H", 0.8333, 0.5, 0.2606], ["H", 0.0, 0.8333, 0.2606], ["H", 0.0, 0.3333, 0.2606], ["O", 0.0369, 0.3617, 0.6931], ["Al", 0.5267, 0.4278, 0.7194], ["O", 0.3189, 0.4933, 0.9074], ["O", 0.1368, 0.6019, 0.9216], ["O", 0.481, 0.0752, 0.8627], ["O", 0.0067, 0.0909, 0.8374], ["O", 0.3064, 0.6296, 0.8082], ["O", 0.8505, 0.1589, 0.6442], ["O", 0.3832, 0.0533, 0.8084], ["O", 0.8346, 0.4074, 0.9145], ["O", 0.2782, 0.9189, 0.745], ["O", 0.3278, 0.2543, 0.8634], ["O", 0.6935, 0.4441, 0.7347], ["Al", 0.4673, 0.6668, 0.8928], ["O", 0.9975, 0.4336, 0.8261], ["Al", 0.0568, 0.0282, 0.8693], ["O", 0.0821, 0.9689, 0.7944], ["O", 0.5116, 0.0443, 0.6435], ["Al", 0.4992, 0.1852, 0.6628], ["O", 0.3406, 0.0588, 0.6883], ["O", 0.4607, 0.7818, 0.8639], ["Ta", 0.9614, 0.5911, 0.9322], ["O", 0.6291, 0.0771, 0.9107], ["O", 0.6435, 0.3421, 0.6402], ["Al", 0.053, 0.4172, 0.732], ["Al", 0.0741, 0.1318, 0.7955], ["Al", 0.6494, 0.4965, 0.661], ["O", 0.6071, 0.7139, 0.8007], ["O", 0.8061, 0.6379, 0.6431], ["O", 0.4487, 0.7962, 0.9157], ["O", 0.558, 0.3795, 0.8225], ["Al", 0.5948, 0.7145, 0.7622], ["Al", 0.3805, 0.3531, 0.8293], ["O", 0.5587, 0.1023, 0.7294], ["Al", 0.1962, 0.2188, 0.731], ["O", 0.7597, 0.1631, 0.8481], ["O", 0.6275, 0.6072, 0.6907], ["Ta", 0.1485, 0.7214, 0.7502], ["O", 0.1472, 0.9394, 0.8544], ["Al", 0.3466, 0.5725, 0.731], ["O", 0.3538, 0.1548, 0.9633], ["Al", 0.3818, 0.0836, 0.7256], ["O", 0.7998, 0.1519, 0.9671], ["Al", 0.4666, 0.7174, 0.8268], ["O", 0.5468, 0.9143, 0.8148], ["O", 0.5456, 0.837, 0.6956], ["Ta", 0.9576, 0.2524, 0.8395], ["Al", 0.9813, 0.058, 0.9245], ["O", 0.4663, 0.7621, 0.7485], ["Al", 0.8511, 0.9991, 0.6602], ["O", 0.135, 0.7367, 0.7962], ["Al", 0.5076, 0.3284, 0.9472], ["O", 0.4888, 0.2952, 0.9106], ["O", 0.9927, 0.0092, 0.9606], ["Al", 0.8686, 0.9622, 0.7342], ["O", 0.9775, 0.6939, 0.736], ["O", 0.5356, 0.3426, 0.6865], ["O", 0.7352, 0.0037, 0.75], ["O", 0.9427, 0.1917, 0.7952], ["Al", 0.2246, 0.5183, 0.9391], ["O", 0.9785, 0.4719, 0.9657], ["O", 0.1465, 0.1418, 0.9028], ["O", 0.1668, 0.8861, 0.6444], ["Al", 0.1976, 0.0484, 0.6638], ["Al", 0.8971, 0.3226, 0.6667], ["O", 0.3731, 0.2415, 0.7361], ["Al", 0.1918, 0.3582, 0.6784], ["O", 0.2029, 0.6219, 0.7226], ["O", 0.6557, 0.8375, 0.9645], ["O", 0.3509, 0.5217, 0.6924], ["O", 0.9244, 0.6928, 0.9039], ["O", 0.7825, 0.602, 0.7885], ["Al", 0.472, 0.9372, 0.8903], ["O", 0.2431, 0.2779, 0.8037], ["O", 0.1723, 0.8389, 0.9629], ["Ta", 0.6659, 0.584, 0.8211], ["O", 0.6808, 0.1947, 0.7902], ["Al", 0.8023, 0.622, 0.7505], ["O", 0.3425, 0.1816, 0.641], ["O", 0.771, 0.7744, 0.7463], ["O", 0.6265, 0.6749, 0.8999], ["O", 0.1788, 0.1928, 0.6915], ["Ta", 0.5783, 0.0907, 0.8236], ["Al", 0.7994, 0.737, 0.8893], ["Ta", 0.7835, 0.2221, 0.9302], ["O", 0.9244, 0.1851, 0.9165], ["O", 0.1735, 0.3468, 0.6413], ["Al", 0.4022, 0.1579, 0.8858], ["O", 0.652, 0.3102, 0.9636], ["Al", 0.5676, 0.9344, 0.7289], ["O", 0.012, 0.0158, 0.6437], ["Ta", 0.5184, 0.6863, 0.6704], ["O", 0.1008, 0.3279, 0.8685], ["O", 0.1701, 0.3646, 0.9621], ["Ta", 0.1927, 0.9201, 0.8156], ["Al", 0.8071, 0.1721, 0.7704], ["O", 0.9071, 0.9297, 0.8935], ["O", 0.0713, 0.5186, 0.7669], ["O", 0.4927, 0.5413, 0.7444], ["Al", 0.2402, 0.3231, 0.8886], ["O", 0.5121, 0.5213, 0.6411], ["O", 0.8598, 0.645, 0.9628], ["Al", 0.3234, 0.9859, 0.9468], ["O", 0.3444, 0.6617, 0.9652], ["O", 0.3431, 0.9917, 0.9085], ["Al", 0.7115, 0.2897, 0.7226], ["O", 0.861, 0.9841, 0.6971], ["O", 0.7915, 0.6865, 0.851], ["Al", 0.1287, 0.561, 0.8037], ["O", 0.3784, 0.6796, 0.6431], ["O", 0.7423, 0.2748, 0.6863], ["O", 0.4674, 0.5457, 0.8405], ["O", 0.494, 0.468, 0.9638], ["O", 0.6882, 0.8443, 0.6436], ["O", 0.0393, 0.0912, 0.7509], ["O", 0.8642, 0.2993, 0.7413], ["Al", 0.4997, 0.8252, 0.9517], ["O", 0.2002, 0.3851, 0.739], ["O", 0.9692, 0.4672, 0.6427], ["O", 0.4709, 0.9697, 0.9649]]}, "definitions": "The barrier for holes is the channel's valence edge less the insulator's, and that for electrons is the insulator's conduction edge less the channel's. By our own rule, the glass's valence edge passes over one filled level for every 20 anions, which in oxides usually puts it 0.2 to 0.7 eV under the highest, and with nitrogen can put it further. Its conduction edge passes over up to as many empty levels that are spread over fewer than ten atoms.", "run_times": ["r²SCAN and HSE06 on the channel's crystal (8 atoms): 8 s on 16 vCPUs (Intel Xeon).", "melt, quench and vibrations of the glass with PET-MAD, 6 runs (119 atoms): 1,177 to 2,408 s each on 4 vCPUs (AMD EPYC, Intel Xeon).", "r²SCAN relaxation of the glass in the DFT code, 6 runs (119 atoms): 113 to 443 s each on 16 vCPUs (AMD EPYC, Intel Xeon).", "levels of the glass in the DFT code, once with HSE06 and twice with dielectric-dependent PBE0, 6 runs (119 atoms): 193 to 352 s each on 16 vCPUs (AMD EPYC, Intel Xeon).", "melt and quench of the insulator on the channel with PET-MAD, 10 runs (288 atoms): 744 to 1,725 s each on 16 vCPUs (AMD EPYC, Intel Xeon).", "r²SCAN relaxation of the stack in the DFT code, 10 runs (384 atoms): 143 to 605 s each on 16 vCPUs (AMD EPYC, Intel Xeon)."]}